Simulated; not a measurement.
{"formula": "MgCoNiIn", "space_group": "F-43m", "property": "magnetic ground state among collinear orders", "method": {"name": "r²SCAN", "program": "dft", "known_error": "On metals of V to Ni other than oxides and halides in our tests, it told rightly whether a magnet has a net moment or is an antiferromagnet in 82 of 96, made strong magnets' net moments 14% too large on average, and gave moments to 13 of 22 that have no magnetic order. Its competing phases and elements may have used any of our builds. Put on one zero, their energies agreed within 0.13 meV per atom in nine of ten, but about one magnetic run in fifty ended in another state."}, "notes": ["The moments are spins alone, and a site's is that within a sphere whose radius is about 0.4 of its atom's shortest bond.", "r²SCAN puts the magnetic metals Cr, Fe and Co too low in energy beside many of their compounds, so one that has been made can seem unstable, most of all where that element is among its competing phases.", "Plain r²SCAN's moments in the antiferromagnetic metals that we tested were about right where the measured ones are large, but 1 to 2 μB too high where those are about 2 μB or less. Plain r²SCAN also gives moments, small or large, to many metals that have no magnetic order."], "caution": "Some of these results are doubtful; see the notes after them.", "structure": {"cell": {"a": 6.157}, "sites": [["Mg", "4a", 0, 0, 0], ["Co", "4c", 0.25, 0.25, 0.25], ["Ni", "4d", 0.75, 0.75, 0.75], ["In", "4b", 0.5, 0.5, 0.5]], "relaxed_in": "r²SCAN", "starting_structure": "a calculated one from the Open Quantum Materials Database"}, "values": {"magnetic_order": "antiferromagnetic", "kind_of_order_is_decided_in_this_method": true, "net_moment_μB_per_formula_unit": 0.0, "site_moments_μB": {"Co": [1.53, -1.53]}, "list_of_orders": [{"order": "the ground state's order (spins opposed in 2/3 of the Co–Co pairs at 4.36 Å and 1/3 at 6.16 Å)", "energy_meV_per_magnetic_atom": -76}, {"order": "spins opposed in 2/3 of the Co–Co pairs at 4.36 Å and none at 6.16 Å", "energy_meV_per_magnetic_atom": -74}, {"order": "parallel spins", "energy_meV_per_magnetic_atom": 0}, {"order": "spins opposed in half of the Co–Co pairs at 4.36 Å and all at 6.16 Å", "energy_meV_per_magnetic_atom": 26}]}, "ground_state": {"method": "r²SCAN", "program": "dft", "energy_above_hull_meV_per_atom": 105}, "notes_on_the_results": {"notes": ["By their coarse meshes of k-points, the list's energies can be several meV off.", "Spins are opposed in 2/3 of the Co–Co pairs at 4.35 Å and in 1/3 at 6.16 Å.", "This is the lowest state found from five collinear starts. The list's distances and energies, per Co, are from rougher runs with fewer k-points, on the structure relaxed from parallel spins. With the two compared states relaxed and with the full k-points, this state lies 70 meV per Co below parallel spins. The list leaves out the state without moments, which lies at +271.", "In its magnetic order, a distortion strains the crystal by up to 1.6%, which is averaged out in the structure that is given."]}}